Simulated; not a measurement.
{"defect": "a dangling bond on Si, backed by two Si and one O", "passivant": "OH", "place": "0.5 Å into the Si from interface 4, the lower (001) face of Si under SiO₂", "stack": "HfO₂/SiO₂ on Si(001)", "series": ["one dangling bond's passivants (at H114, a dangling bond on Si, backed by two Si and one O) in a stack of HfO₂/SiO₂ on Si(001), by the passivant", "OH on the dangling bonds in a stack of HfO₂/SiO₂ on Si(001)", "OH, at the dangling bond that H114 leaves in a stack of HfO₂/SiO₂ on Si(001), and in stacks of the same bonding, by the channel's share of Ge"], "model": "The clean cell has 289 atoms and is 10.9 × 10.9 Å in the plane. It repeats 16 Å of Si, 6 Å of amorphous SiO₂, 10 Å of amorphous HfO₂ and 6 Å of amorphous SiO₂, with no vacuum. The cell is a periodic stack of 16 Å of Si(001), at its own r²SCAN lattice in the plane, and 10 Å of amorphous HfO₂, of about 9.5 g/cm³, with 6 Å of amorphous SiO₂ between them on each side. The channel's two faces have 24 Si–O and 4 Si–H bonds, and 2 Si–Si between their own atoms. The film has just enough oxygen to close every shell. The learned potentials NEP89 and PET-MAD melted the film and cooled it over about 160 ps, with restraints that kept the faces' chosen bonds, the layers and a small dipole, and kept it from crystallising. It was chosen from several such quenches for a clean gap and a weak field in the channel, in r²SCAN. r²SCAN made and undid 24 defects in it, to let it settle, and relaxed its atoms and its period. A real interface has many local structures, and this is only one model.", "method": "Plane-wave PAW DFT in our DFT code, with waves that fade out about a cutoff of 510 eV and end at 561, the one k-point (¼, ¼, ¼) and 0.01 eV of Gaussian smearing. The meta-GGA r²SCAN and the screened hybrid HSE06 each relaxed all the atoms, at a fixed lattice. The learned potential PET-MAD, which knows no charge, relaxed 10 starts of the bare defect and 50 with the passivant, and proposed their forms. Rough neutral single points, and then the relaxed states' orbitals, suggested which charges could be stable with the Fermi level between about -1.6 and 2.7 eV on HSE06's scale below. No charge past ±4 was tried, nor past ±2 in a cell that differs from the clean one only by an O atom or an added H. r²SCAN relaxed the likeliest forms, and any that were built by rule, with the charge +1, 0 or −1 when bare and 0 with the passivant. In each charge that the passivated one held, it also relaxed any new form among the lowest two that another learned potential found from those forms and 32 or more distortions. For the passivated defect that search had two rounds, whose starts and forms are counted together, repeats included. The second had more and other distortions, and handed up to twice as many forms to r²SCAN. HSE06 relaxed the lowest of them, and further starts. Each charge's lowest state was then solved again with a free spin and a search for lower electronic states. A charge counts only if it stays at the defect, and its periodic images are removed by this study's own solution of Komsa and Pasquarello's model for layered dielectrics. The single points are only of the charges that HSE06 holds. So small a cell can't show a shallow level. A layer's band edges are calculated apart, in the same functional on a k-mesh, and lined up by the potential at its inner atoms. They are the bulk material's, and lack a thin layer's confinement, though a monolayer's are those of the lone sheet. A crystal's have r²SCAN's shift from spin–orbit coupling, which nothing else has, and a glass's lie in the tails of its bands. No energy has vibrations or temperature.", "known_errors": "Against 10 measured activation energies of H₂'s reaction with dangling bonds and of the H's loss, with zero-point terms, HSE06 was 0.35 eV off on average (16% of their size). That missed our marks, but beat predicting no change between like cases. The others' mean misses were: HISS 0.36 eV (17%), r²SCAN 0.39 eV (18%). At the Si and Ge of a channel, its barriers counted from H₂ in the gas were on average 0.33 eV too low (21%), and its energies to free an H atom 0.48 eV too high (18%). Some of the measured barriers count from H₂ dissolved in the oxide, which could move that first error by 0.1 eV (6%) either way. Those are all in Si, SiGe, SiC or SiO₂, and no other material's, passivant's or step's energy was checked. r²SCAN's anharmonic X–H stretches were on average 2.6% from 12 measured ones, some of them on free surfaces. That failed our check, as it did no better between like cases than predicting no change. Against 10 measured levels of dangling bonds at Si and SiC under SiO₂, HSE06 was 0.58 eV off on average (28% of the gap). That failed our check, as it did no better between like cases than predicting no change. On Si its +1/0 levels were on average 0.31 eV too low (28%), and its 0/−1 levels 0.13 eV too high (12%). On SiC those of a C adatom over a second-layer C, which may not be the measured centre, were 2.01 eV too high (62%). Against 46 measured levels of main-group defects in bulk crystals, placed in the middle of such stacks' channels, HSE06 gave a value for 43, and was 0.13 eV off on average (7% of the gap). That missed our marks, but beat predicting no change between like cases. Against 24 measured levels of transition metals placed likewise, HSE06 was 0.18 eV off on average (13% of the gap). That passed our check. Against 9 measured levels in insulators, which are less surely assigned, HSE06 gave a value for 7, and was 0.54 eV off on average (8% of the insulator's calculated gap), mostly too low. That missed our marks, but beat predicting no change between like cases. Against 36 measured valence offsets at insulators, HSE06 was 0.73 eV off on average (36% of their size), mostly too low. That missed our marks, but beat predicting no change between like cases. HSE06's isotropic hyperfine couplings were a median of 22% from 9 measured ones. That missed our marks, but beat predicting no change between like cases. This stack's HSE06 barrier for holes from Si into amorphous SiO₂, as a mean over its interfaces, is 0.61 eV (14%) under the median of 4 laboratories' measurements. This stack's HSE06 barrier for holes from amorphous HfO₂ into amorphous SiO₂, as a mean over its interfaces, is 0.54 eV (53%) under the median of 2 laboratories' measurements. This stack's HSE06 barrier for electrons from the valence edge of Si into amorphous SiO₂, as a mean over its interfaces, is 0.63 eV (15%) under the median of 2 laboratories' measurements. A 4×4 k-mesh moved r²SCAN's formation energies of seven defects by up to 0.03 eV (about 1%) in a stack on Si that is 12 Å wide, and a Si vacancy's by 0.18 eV (about 5%) in one of 11 Å. The search for forms had one round unless the method says two, and it can miss a lower one, above all in a glass. After one round, a harder search put some charge over 0.1 eV lower in r²SCAN in 18 of 70 random defects, by 0.55 eV on average (19% of those formation energies) and up to 1.3. After two, a third round did so in 8 of 50 others, by 0.47 eV on average (23% of those formation energies) and up to 1.0. A state with fewer than two unpaired electrons had our DFT code's light search for lower electronic states, and its standard one lowered none of 180 such states. In 139 defects, VASP's r²SCAN levels on the same structures differed by 0.02 eV on average (0.8% of the first layer's HSE06 gap). In 73 cases drawn at random, a wider search from another seed found a passivated form over 0.1 eV lower in r²SCAN for 21, by up to 3.44 eV (74% of its binding energy). In 69 cases, VASP's r²SCAN binding energy on the same structures differed by 0.03 eV on average (0.5%).", "notes": ["The stack was built round an H atom at this site, so a larger passivant may have less room than one that was there as the insulator grew.", "In each charge the search preferred forms in which the passivant stays as a cap on that atom. One with other bonds can be lower.", "With the passivant: No other charge was run, as no form had an orbital at the defect that could take one in that range. This cell can't show a shallow level.", "With the passivant: The defect may have further levels in its own layer's wider gap, since a charge whose orbital lies in the bands of Si can't be kept on it here."], "conventions": "Edges, levels and orbitals count from each functional's own valence edge of Si, where that layer comes nearest to the bare defect. A built-in field makes that edge vary with depth, which moves any energy that changes the charge. A binding energy is what it takes to remove the passivant, and a reaction energy is negative where passivation gives energy off. An energy at an edge or at mid-gap has the Fermi level there in Si, and each defect in its lowest held charge. Atoms keep their numbers in the clean stack, added ones follow those, and z runs across the layers. Each near atom is at its periodic image nearest the defect, so a bond may cross the cell's edge. An IAO charge is an atom's charge in our DFT code's intrinsic atomic orbitals.", "band_edges_eV": {"HSE06": {"Si": {"valence": 0.0, "conduction": 1.13}, "amorphous HfO₂": {"valence": -3.22, "conduction": 2.34}, "amorphous SiO₂": {"valence": -3.77, "conduction": 3.7}}, "HISS": {"Si": {"valence": 0.0, "conduction": 1.41}, "amorphous HfO₂": {"valence": -3.63, "conduction": 2.73}, "amorphous SiO₂": {"valence": -4.29, "conduction": 4.25}}, "TASK": {"Si": {"valence": 0.0, "conduction": 1.0}, "amorphous HfO₂": {"valence": -2.97, "conduction": 2.35}, "amorphous SiO₂": {"valence": -3.56, "conduction": 4.93}}, "r²SCAN": {"Si": {"valence": 0.0, "conduction": 0.76}, "amorphous HfO₂": {"valence": -2.72, "conduction": 1.73}, "amorphous SiO₂": {"valence": -3.18, "conduction": 3.18}}, "G₀W₀ from HSE06, in the bulk crystal, on HSE06's scale, with no like correction to the defect's levels": {"known_error": "G₀W₀'s edges aren't shown to be better than the hybrids'. It has no vertex terms or vibrations, its gap of Si is 1.41 eV, or 26% over the 1.12 measured at room temperature, and a start from r²SCAN made seven crystals' gaps 6 to 15% narrower.", "Si": {"valence": -0.55, "conduction": 0.86}}}, "binding_energy_eV": {"against a free OH radical": {"with both in charge 0": {"HSE06": 5.17, "HISS": 5.26, "r²SCAN": 5.26}, "at the valence edge": {"HSE06": 4.93, "HISS": 4.91, "r²SCAN": 5.26}, "at mid-gap": {"HSE06": 5.17, "HISS": 5.26, "r²SCAN": 5.26}, "at the conduction edge": {"HSE06": 5.14, "HISS": 5.26, "r²SCAN": 5.26}}}, "reaction_energy_at_mid-gap_eV": {"exchanging atoms with O₂ molecules and H₂ molecules": {"HSE06": -4.78, "HISS": -5.03, "r²SCAN": -4.81}, "from H₂O, giving off 1/2 H₂": {"HSE06": -2.17, "HISS": -2.27, "r²SCAN": -2.32}}, "effect on the gap of Si": {"bare, it has a deep level in the gap; with the passivant, it is neutral across the gap": ["HSE06", "HISS"], "bare, it is neutral across the gap; with the passivant, it is neutral across the gap": ["r²SCAN"]}, "lowest_held_charges_as_the_Fermi_level_rises_through_that_gap": {"bare": {"HSE06": ["+1", "0", "−1"], "HISS": ["+1", "0"], "TASK": ["0", "−1"], "r²SCAN": ["0"]}, "passivated": {"HSE06": ["0"], "HISS": ["0"], "r²SCAN": ["0"]}}, "charge_transition_levels_eV": {"bare": {"+1/0": {"HSE06": 0.24, "HISS": 0.35, "TASK": -0.19, "r²SCAN": -0.03}, "0/−1": {"HSE06": 1.09, "HISS": 1.45, "TASK": 0.81, "r²SCAN": 0.84}}, "passivated": "No deep level was found."}, "agreement_of_the_functionals": {"spread_of_the_binding_energy_at_mid-gap": "0.09 eV, or 2% of HSE06's binding energy", "all_give_the_reaction_with_the_elements_one_sign": true, "all_give_one_effect_on_the_gap": false}, "bare_at_mid-gap_in_HSE06": [{"charge": "0", "net_spin_moment_mu_B": 1, "atoms": [{"atom": "Si4", "bonds_angstrom": {"O110": 1.639, "Si10": 2.335, "Si15": 2.344}, "bond_angles_degrees": [103.5, 103.7, 115.3], "iao_charge": 0.53, "iao_charge_in_the_clean_stack": 0.7}], "largest_move_of_a_host_atom_angstrom": {"within 5 Å": 0.03, "beyond": 0.01}, "hirshfeld_spins": {"Si4": 0.59}, "hyperfine_couplings_MHz": [{"atom": "Si4", "isotope": "Si-29", "isotropic": -445.8, "principal_values": [-576.1, -382.0, -379.4]}, {"atom": "Si15", "isotope": "Si-29", "isotropic": -39.5, "principal_values": [-52.4, -34.1, -32.2]}, {"atom": "Si10", "isotope": "Si-29", "isotropic": -35.4, "principal_values": [-52.0, -27.9, -26.2]}, {"atom": "O110", "isotope": "O-17", "isotropic": -28.4, "principal_values": [-45.4, -20.3, -19.6]}], "localised_orbitals": [{"eV": -0.21, "spin": "up", "filling": 1.0, "share_on_the_near_atoms": 0.72, "largest_shares": {"Si4": 0.39, "Si10": 0.07, "Si15": 0.07}}, {"eV": 1.5, "spin": "down", "filling": 0.0, "share_on_the_near_atoms": 0.47, "largest_shares": {"Si4": 0.22, "Si10": 0.05, "Si15": 0.05}}], "included_correction_for_periodic_images_eV": 0.0}], "passivated_in_HSE06": [{"charge": "0", "net_spin_moment_mu_B": 0, "atoms": [{"atom": "O290", "bonds_angstrom": {"H291": 0.964, "Si4": 1.634}, "bond_angles_degrees": [117.6], "iao_charge": -0.84}, {"atom": "H291", "bonds_angstrom": {"O290": 0.964}, "iao_charge": 0.4}, {"atom": "Si4", "bonds_angstrom": {"O110": 1.624, "O290": 1.634, "Si10": 2.343, "Si15": 2.349}, "bond_angles_degrees": [103.3, 104.1, 106.7, 112.1, 113.9, 115.4], "iao_charge": 1.11, "iao_charge_in_the_clean_stack": 0.7}], "new_bonds_angstrom": {"Si4–O290": 1.63, "O290–H291": 0.96}, "largest_move_of_a_host_atom_angstrom": {"within 5 Å": 0.07, "beyond": 0.02}, "included_correction_for_periodic_images_eV": 0.0, "near_atoms_angstrom": {"O290": [-0.02, -0.01, -0.49], "H291": [0.74, 0.58, -0.39], "Si4": [-0.72, -0.57, 0.88], "O110": [-1.81, -1.69, 0.41], "Si15": [0.79, -1.78, 2.21], "O115": [2.18, 2.07, -0.43], "Si10": [-2.01, 0.98, 2.06], "O152": [0.3, 2.91, -1.99], "Si185": [1.91, 2.57, -1.94], "Si7": [2.36, -2.98, 0.95], "Si5": [2.66, 2.72, 1.02], "O108": [3.48, -1.84, 0.67], "O199": [2.37, 1.4, -2.94], "Si3": [-2.83, -2.89, 0.82], "Si23": [2.19, -0.39, 3.5], "O155": [-2.51, -1.94, -2.67], "Si18": [-0.57, 2.31, 3.43], "Si14": [3.64, 0.94, 2.16], "Si13": [0.83, 3.71, 2.11], "Si19": [-3.31, -0.43, 3.45], "Si20": [-0.5, -3.16, 3.59]}}], "hydrogen's_vibrations_in_r²SCAN": {"charge": "0", "stretches_with_only_that_bond's_atoms_moving_per_cm": [{"bond": "O290–H291", "length_angstrom": 0.967, "with_H": {"harmonic": 3699, "anharmonic_fundamental": 3491}, "with_D": {"harmonic": 2693, "anharmonic_fundamental": 2583}}]}, "run_times": ["r²SCAN relaxation in our DFT code, 13 runs (288 to 290 atoms): 156 to 875 s each on 16 vCPUs (AMD EPYC, Intel Xeon).", "search of the defect's forms with the learned potential PET-MAD, 3 runs (288 to 290 atoms): 217 to 563 s each on 16 vCPUs (AMD EPYC).", "r²SCAN single point with a search for lower states in our DFT code, 5 runs (288 to 290 atoms): 178 to 777 s each on 32 vCPUs (AMD EPYC, Intel Xeon).", "r²SCAN rough single points on the proposed forms in our DFT code, 5 runs (288 to 290 atoms): 42 to 394 s each on 16 vCPUs (AMD EPYC, Intel Xeon).", "HSE06 relaxation in our DFT code (289 atoms): 481 s on 32 vCPUs (AMD EPYC).", "HSE06 single point with a search for lower states in our DFT code, 3 runs (288 to 290 atoms): 65 to 74 s each on one H100.", "HSE06 relaxation in our DFT code, 2 runs (288 atoms): 23 s each on one H200.", "HSE06 relaxation in our DFT code, 2 runs (288 to 290 atoms): 27 to 43 s each on one H100.", "HSE06 single point with a search for lower states in our DFT code, 2 runs (288 atoms): 70 s each on one H200.", "HISS single point with a search for lower states in our DFT code, 4 runs (288 to 289 atoms): 90 to 111 s each on one H200.", "TASK single point with a search for lower states in our DFT code, 4 runs (288 to 289 atoms): 183 to 395 s each on 32 vCPUs (AMD EPYC).", "relaxations with a learned potential, and not DFT, 2 runs (290 atoms): 9 to 13 s each on one shared H100.", "HISS single point with a search for lower states in our DFT code (290 atoms): 94 s on one H100.", "r²SCAN displacements of hydrogen in our DFT code (290 atoms): 475 s on 16 vCPUs (AMD EPYC)."]}